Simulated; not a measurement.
{"formula": "Ag2In2SiS6", "space_group": "Cc", "property": "spontaneous polarisation and its reversal", "method": {"name": "r²SCAN, by the Berry phase along a path from a relaxed non-polar structure, at 0 K", "program": "The DFT code, with our own scripts for that structure, the path, the branch and the barrier", "known_error": "The error of these figures isn't known, since our tests against measurement counted no such run."}, "notes": ["Of five far references that were found, DFT was given only the one that a learned potential, PET-OMat, chose after relaxing each itself. No value here is the potential's.", "References were sought only in the crystal's primitive cell. An antipolar order that needs a larger cell wasn't tried, and could lie far lower, even below the crystal.", "The search can miss a real ferroelectric, as in our tests it did NaNO₂, which reverses by turning its groups.", "The remaining notes are on the crystal's structure and ground state.", "r²SCAN puts Cu's and Ag's filled d levels too high, so such a compound's gap is typically 0.6 to 1.1 eV too narrow, and can close."], "caution": "Some of these results are doubtful; see the notes after them.", "values": {"spontaneous_polarisation_μC_per_cm2": null, "switching_barrier_upper_bound_meV_per_atom": null, "polar_well_depth_upper_bound_meV_per_atom": null, "ideal_switching_field_upper_bound_MV_per_cm": null}, "structure": {"cell": {"a": 12.247, "b": 7.209, "c": 12.225, "beta": 109.39}, "sites": [["Ag", "4a", 0, 0.0871, 0], ["Ag", "4a", 0.1998, 0.2908, 0.6515], ["In", "4a", 0.019, 0.4055, 0.3023], ["In", "4a", 0.3388, 0.0616, 0.0001], ["Si", "4a", 0.2722, 0.2327, 0.2445], ["S", "4a", 0.0087, 0.2633, 0.4838], ["S", "4a", 0.2021, 0.2564, 0.0613], ["S", "4a", 0.2011, 0.003, 0.7994], ["S", "4a", 0.2231, 0.474, 0.3183], ["S", "4a", 0.393, 0.2293, 0.6156], ["S", "4a", 0.4551, 0.2401, 0.2957]], "relaxed_in": "r²SCAN", "starting_structure": "a calculated one from the Materials Project"}, "ground_state": {"method": "r²SCAN", "program": "dft", "energy_above_hull_meV_per_atom": 0, "magnetic_order": "none"}, "notes_on_the_results": {"notes": ["This run failed a check, so its figures are only in these notes, as calculated, and aren't given as values. The route that was found is so long and so high that it says little of the crystal's own polarisation.", "The polarisation came out as 46.9 μC/cm², along [1 0 0.21]. The polarisation is the change from the reference, a non-polar structure halfway to the reversed crystal, on the one branch that the Berry phase follows over 11 points of a path from there to the crystal, which are interpolated and not relaxed. It is the charge that this route carries, and one that moves other atoms, or turns whole molecules, can give another size or the opposite sign.", "Relaxed with its symmetry held, the reference has space group P-1, and came out 195 meV per atom above the crystal.", "With its own axes and origin, it has a = 6.411 Å, b = 6.673 Å, c = 11.756 Å, alpha = 84.17°, beta = 89.82° and gamma = 73.87°, with Ag at 1a (0, 0, 0), Ag at 1g (0, 0.5, 0.5), Ag at 2i (0.3671, 0.4763, 0.2215), In at 2i (0.0012, 0.0029, 0.3565), In at 2i (0.4855, 0.0121, 0.8457), Si at 1e (0.5, 0.5, 0), Si at 1f (0.5, 0, 0.5), S at 2i (0.1846, 0.8472, 0.1819), S at 2i (0.2449, 0.2529, 0.3756), S at 2i (0.2735, 0.7788, 0.5112), S at 2i (0.2845, 0.7196, 0.8673), S at 2i (0.2938, 0.2721, 0.9884) and S at 2i (0.3082, 0.1778, 0.6535).", "From the reference to the crystal, the crystal's sites move along the polarisation by Ag1 +0.92, Ag2 +0.47, In1 +0.40, In2 +0.04, Si +1.20, S1 −0.86, S2 +1.22, S3 −0.43, S4 −0.08, S5 −0.51 and S6 +0.67 Å, measured from the mean of the S atoms. The largest shift in any direction is 1.90 Å, of Ag.", "Barrier to reversal: at most 414 meV per atom, at 46% of the way from the crystal to the reference. The points between the two are interpolated and not relaxed, so the hump may be far smaller or absent on a better path, and another route could be easier. Without the hump, the barrier would be the reference's own height.", "No switching field is given, since the polarisation, as interpolated over 8 even steps, grows only slowly along part of the path, or falls there.", "The path has a gap at every point that was calculated, and the reference's is 0.83 eV.", "The search found only far references, which take a large shear, or a shift of over 1.2 Å for some atom or 0.56 Å as a root mean square. A real crystal may well not switch by so long a route.", "A path with a barrier of over 300 meV per atom doesn't show that a field could reverse the crystal."]}, "run_times": {"this_property": ["The learned potential PET-OMat, screening of polarisation-switching paths (22 atoms, 5 paths): 51 s on 4 vCPUs (AMD EPYC).", "r²SCAN relaxation, 2 runs (22 atoms): 41 s (50 k-points, 6 steps) and 73 s (24 k-points, 16 steps) on 16 vCPUs (Intel Xeon).", "r²SCAN single point (22 atoms, 100 k-points): 24 s on 16 vCPUs (Intel Xeon).", "r²SCAN single point with band energies, 3 runs (22 atoms, 48 k-points): from 18 s (bands at 7 k-points) to 21 s (bands at 175 k-points) on 16 vCPUs, summing to 57 s.", "r²SCAN single point with Berry-phase polarisation, 11 runs (22 atoms, 75 k-points): 15 to 54 s each on 16 vCPUs (Intel Xeon), summing to 6.5 min.", "Together these used 2.7 vCPU-hours."]}}